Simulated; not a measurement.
{"series": "Guests making the same hops into vacancies of amorphous Ta₅₀N₃₂O₁₈, in which only the guest changes", "guest": "Ru", "host": "amorphous Ta₅₀N₃₂O₁₈", "what": "One Ru atom on a site of Ta, hopping into a vacancy of that site's element beside it. A real glass needn't diffuse by vacancies, which can close up, above all when it's warm.", "method": "Plane-wave PAW DFT in our DFT code, in neutral cells at the host's own lattice, with a Gaussian smearing of 0.1 eV and no vibrational terms. r²SCAN relaxed the atoms to about 0.025 eV/Å, and ran climbing-image elastic bands to 0.06, at the one k-point (¼, ¼, ¼) and without the program's default test that a top has only one unstable direction. Its energies are single points with a search for lower electronic states, on a shifted 2×2×2 mesh, with a smooth cutoff centred on 540 eV, and are extrapolated to no smearing. PBEsol and RPBE have the same structures, scaled to the host's volume in that functional, with no relaxation or search of their own, so a very low barrier can come out negative. They start from r²SCAN's state, or for a foreign guest from V to Ni afresh, with a moment on it.", "search": "The learned potential PET-MAD-S 1.6 tried 24 random vacancies, each with up to three of its nearest like atoms. 22 stayed open at both ends of a hop with a barrier, and each took its easiest such hop. r²SCAN ran 12 of them for the host's own atom, and these are among those that it confirmed. So they aren't a fair sample of all its sites, and probably favour that atom over a guest. A guest starts from that atom's band. The potential also relaxed three bowed paths for it, and r²SCAN ran the lowest that went another way, if that was about as low. Other neighbours' hops, and the vacancy's way back round the guest, weren't tried.", "definitions": "The substitution energy is that of exchanging a host atom for the guest, with both elements as reservoirs. It and the binding count from any lower state to which the host relaxed once its atom was put back (host_settled_by_eV). A vacancy's formation energy is against its own element too. The binding is positive where the guest makes the vacancy cheaper to form. The barrier is the path's top over its start. The activation over the host's own atom is the guest's barrier, less that atom's on the same hop and less the binding. An element's reference is its crystal, relaxed in each functional: hexagonal close-packed Ru; body-centred cubic Ta. A rate is (kT/h) exp(−barrier/kT), with that prefactor assumed, for a guest that is already at the start. It ignores the hop back, and so is no rate of diffusion. Neighbours lie within 0.45 Å of the sum of the two covalent radii. Charges and volumes are Bader's, and are null where the program warned of unstable basins at or beside the guest, and for Be, whose charges proved erratic. Moments are Hirshfeld's, and in a host that is otherwise no magnet a small one on the cell alone may be an artefact. atoms_near lists those within 3.6 Å of the guest, by their x, y and z from it in Å. band is at the one k-point, and gives each image's distance of the guest from its start in Å, and its energy in eV. Of the other bands, an unfinished one was usually stopped as too high, so its top is no saddle, and one to no well ends under 0.05 eV below its top. band's_warnings are the program's own codes. estimated_change_at_a_relaxed_volume_eV comes from the pressures and the bulk modulus, and isn't included in any value.", "lab_check": "This sort of host hasn't been checked. In metallic glasses, changes between guests in the main method's mean activation over the host's own atom missed those in measured activation energies of diffusion by 105% of their size.", "known_errors": "Sites differ, and one guest's barriers in one host scatter by a median 60% of their mean. A missed path leaves a barrier too high. Twice as many bowed paths from another seed moved 48 barriers by a mean of 0.000 eV (0.0% of their mean size). Going from the one k-point to the mesh moved 1309 barriers of voids and vacancies by a mean of 0.05 eV (5% of their mean size), and a 3×3×3 mesh then moved 16 voids' barriers by a mean of 0.02 eV (1% of their mean size). VASP's r²SCAN, on the same structures, differed from 23 barriers by a mean of 0.005 eV (0.5% of their mean size). The test of a top's order left 13 voids' barriers unchanged, 12 of them in metallic glasses. Three more, in trial cells of nitrides, gave no comparison, as the repeat found a lower start. No larger cell was tried.", "the_host": {"cells": "3 periodic cells with no surface, chosen from four or five for a low energy and no strong Bragg peak, though so small a cell can be partly ordered or demixed. Learned potentials quenched them from the melt (NEP89, under 1 GPa, at about 100 and 600 K/ps; PET-MAD-S 1.6 at about 300 K/ps), with springs to keep hot anions from pairing. The learned PET-MAD-S 1.6 annealed each briefly and kept whichever of 410 or more local disturbances, swaps of unlike atoms among them, lowered it, and r²SCAN relaxed it to about zero stress. Such a glass can still settle further, and a deposited film can be more porous, less pure or crystalline.", "atoms_in_a_cell": {"N": 36, "O": 20, "Ta": 56}, "in_r²SCAN_without_spin": {"density_g_cm3": 13.16, "one_cell's_rough_bulk_modulus_GPa": 230, "states_at_the_Fermi_level_per_eV_and_atom": 0.28, "mean_Bader_charges_e": {"N": -1.71, "O": -1.29, "Ta": 1.56}}}, "over_the_hops": {"on_Ta_sites": {"substitution_energy_eV": {"count": 4, "mean": {"r²SCAN": 1.06, "PBEsol": 1.17, "RPBE": 0.96}, "r²SCAN's_range": [0.49, 2.14], "r²SCAN's_standard_error": 0.38, "methods'_agreement_beyond_0.05_eV": {"on_each_member's_sign": {"agree": 4, "disagree": 0}, "on_each_pair's_order": {"agree": 6, "disagree": 0}}}, "binding_to_the_vacancy_eV": {"count": 3, "mean": {"r²SCAN": -0.55, "PBEsol": -0.5, "RPBE": -0.47}, "r²SCAN's_range": [-1.48, -0.01], "r²SCAN's_standard_error": 0.47, "methods'_agreement_beyond_0.05_eV": {"on_each_member's_sign": {"agree": 2, "disagree": 0, "too_close_to_tell": 1}, "on_each_pair's_order": {"agree": 3, "disagree": 0}}}, "barrier_eV": {"count": 4, "mean": {"r²SCAN": 1.8, "PBEsol": 1.84, "RPBE": 1.87}, "r²SCAN's_range": [0.72, 2.59], "r²SCAN's_standard_error": 0.4, "methods'_agreement_beyond_0.05_eV": {"on_each_member's_sign": {"agree": 4, "disagree": 0}, "on_each_pair's_order": {"agree": 6, "disagree": 0}}}, "activation_over_the_host's_own_atom_eV": {"count": 3, "mean": {"r²SCAN": 0.8, "PBEsol": 0.87, "RPBE": 0.74}, "r²SCAN's_range": [0.44, 1.47], "r²SCAN's_standard_error": 0.34, "methods'_agreement_beyond_0.05_eV": {"on_each_member's_sign": {"agree": 3, "disagree": 0}, "on_each_pair's_order": {"agree": 2, "disagree": 0, "too_close_to_tell": 1}}}}}, "hops": [{"hop": 1, "cell": 1, "between_sites_of": "Ta", "no_binding": "The guest's places with and without the vacancy are 1.1 Å apart, so the difference between two sites might count as binding.", "doubts": ["Some of these results are doubtful; see the notes after them."], "barrier_eV": {"r²SCAN": 2.59, "PBEsol": 2.48, "RPBE": 2.69}, "end_over_start_eV": {"r²SCAN": 2.32, "PBEsol": 2.25, "RPBE": 2.42}, "substitution_energy_eV": {"r²SCAN": 2.14, "PBEsol": 2.26, "RPBE": 1.83}, "barrier_of_the_host's_own_atom_eV": {"r²SCAN": 2.1, "PBEsol": 2.14, "RPBE": 1.8}, "vacancy's_formation_energy_with_no_guest_eV": {"r²SCAN": 0.29, "PBEsol": 0.33, "RPBE": -0.15}, "log10_of_the_hop's_rate_per_s": {"100 °C": {"r²SCAN": -22.1, "PBEsol": -20.7, "RPBE": -23.5, "spread": 2.8}, "400 °C": {"r²SCAN": -6.3, "PBEsol": -5.5, "RPBE": -7.0, "spread": 1.5}}, "in_r²SCAN": {"with_no_vacancy": {"distance_from_the_site_Å": 0.3, "neighbours": {"N": {"count": 4, "shortest_Å": 2.01, "mean_Å": 2.14}, "Ta": {"count": 10, "shortest_Å": 2.57, "mean_Å": 3.15}}, "charge_e": 0.36, "volume_Å³": 14.5, "moment_μB": 0.0}, "at_the_start": {"neighbours": {"N": {"count": 3, "shortest_Å": 2.04, "mean_Å": 2.1}, "Ta": {"count": 9, "shortest_Å": 2.37, "mean_Å": 3.14}}, "charge_e": 0.02, "volume_Å³": 16.4, "moment_μB": 0.0}, "at_the_top": {"neighbours": {"O": {"count": 6, "shortest_Å": 2.05, "mean_Å": 2.17}, "Ta": {"count": 6, "shortest_Å": 2.77, "mean_Å": 3.08}}, "charge_e": 0.97, "volume_Å³": 13.7, "moment_μB": 0.8, "cell's_moment_μB": 0.9, "moment's_size_in_each_method_μB": {"r²SCAN": 0.8, "PBEsol": 0.4, "RPBE": 0.6}}, "moving_most_across_the_top": "the guest", "at_the_end": {"neighbours": {"O": {"count": 6, "shortest_Å": 2.01, "mean_Å": 2.2}, "Ta": {"count": 5, "shortest_Å": 2.65, "mean_Å": 2.96}}, "charge_e": 0.77, "volume_Å³": 14.1, "moment_μB": 0.0}, "jump_Å": 4.09, "neighbours_left_behind": 11, "other_atoms_that_moved_over_1_Å": [], "band": [[0.0, 0.0], [0.4, 0.17], [1.4, 2.18], [2.1, 1.78], [2.4, 2.02], [3.0, 2.32], [3.0, 2.21], [3.0, 2.25], [3.3, 2.53], [3.7, 2.68], [4.1, 2.27]], "moved_with_spin": false, "rise_in_the_cell's_pressure_from_start_to_top_GPa": -1.01, "estimated_change_at_a_relaxed_volume_eV": {"barrier": -0.04}}, "notes_on_the_results": {"doubts": ["The single points' electronic states put r²SCAN's barrier about 0.1 eV lower than those in which the atoms were moved."]}}, {"hop": 2, "cell": 1, "between_sites_of": "Ta", "barrier_eV": {"r²SCAN": 2.2, "PBEsol": 2.26, "RPBE": 2.24}, "substitution_energy_eV": {"r²SCAN": 0.49, "PBEsol": 0.55, "RPBE": 0.45}, "binding_to_the_vacancy_eV": {"r²SCAN": -0.01, "PBEsol": -0.07, "RPBE": 0.04}, "activation_over_the_host's_own_atom_eV": {"r²SCAN": 0.49, "PBEsol": 0.52, "RPBE": 0.45}, "barrier_of_the_host's_own_atom_eV": {"r²SCAN": 1.73, "PBEsol": 1.81, "RPBE": 1.76}, "vacancy's_formation_energy_with_no_guest_eV": {"r²SCAN": 1.15, "PBEsol": 1.38, "RPBE": 0.66}, "log10_of_the_hop's_rate_per_s": {"100 °C": {"r²SCAN": -16.9, "PBEsol": -17.7, "RPBE": -17.4, "spread": 0.8}, "400 °C": {"r²SCAN": -3.3, "PBEsol": -3.8, "RPBE": -3.6, "spread": 0.5}}, "in_r²SCAN": {"with_no_vacancy": {"distance_from_the_site_Å": 0.1, "neighbours": {"N": {"count": 3, "shortest_Å": 2.12, "mean_Å": 2.22}, "Ta": {"count": 10, "shortest_Å": 2.77, "mean_Å": 2.96}}, "charge_e": -0.35, "volume_Å³": 17.4, "moment_μB": 0.0}, "at_the_start": {"neighbours": {"N": {"count": 2, "shortest_Å": 2.09, "mean_Å": 2.13}, "Ta": {"count": 10, "shortest_Å": 2.75, "mean_Å": 2.97}}, "charge_e": -0.52, "volume_Å³": 18.0, "moment_μB": 0.0}, "at_the_top": {"neighbours": {"N": {"count": 2, "shortest_Å": 2.09, "mean_Å": 2.18}, "Ta": {"count": 7, "shortest_Å": 2.29, "mean_Å": 3.12}}, "charge_e": -0.28, "volume_Å³": 20.9, "moment_μB": 0.0}, "moving_most_across_the_top": "the guest", "jump_Å": 2.73, "neighbours_left_behind": 6, "other_atoms_that_moved_over_1_Å": [], "band": [[0.0, 0.0], [0.0, 0.11], [0.1, 0.37], [0.3, 1.04], [0.9, 1.67], [1.6, 2.18], [2.1, 1.39], [2.4, 0.73], [2.5, 0.69], [2.5, 1.82], [2.7, 2.04]], "band's_warnings": ["neb_end_point"], "other_bands'_tops_eV": ["2.19"], "moved_with_spin": false, "rise_in_the_cell's_pressure_from_start_to_top_GPa": 0.75, "estimated_change_at_a_relaxed_volume_eV": {"barrier": 0.01}}}, {"hop": 3, "cell": 2, "between_sites_of": "Ta", "doubts": ["Some of these results are doubtful; see the notes after them."], "barrier_eV": {"r²SCAN": 0.72, "PBEsol": 1.0, "RPBE": 0.86}, "end_over_start_eV": {"r²SCAN": 0.62, "PBEsol": 0.85, "RPBE": 0.67}, "substitution_energy_eV": {"r²SCAN": 0.57, "PBEsol": 0.67, "RPBE": 0.52}, "binding_to_the_vacancy_eV": {"r²SCAN": -1.48, "PBEsol": -1.32, "RPBE": -1.27}, "activation_over_the_host's_own_atom_eV": {"r²SCAN": 1.47, "PBEsol": 1.7, "RPBE": 1.38}, "barrier_of_the_host's_own_atom_eV": {"r²SCAN": 0.73, "PBEsol": 0.62, "RPBE": 0.75}, "vacancy's_formation_energy_with_no_guest_eV": {"r²SCAN": 0.76, "PBEsol": 0.92, "RPBE": 0.44}, "log10_of_the_hop's_rate_per_s": {"100 °C": {"r²SCAN": 3.1, "PBEsol": -0.7, "RPBE": 1.2, "spread": 3.8}, "400 °C": {"r²SCAN": 7.7, "PBEsol": 5.6, "RPBE": 6.7, "spread": 2.1}}, "in_r²SCAN": {"with_no_vacancy": {"distance_from_the_site_Å": 0.3, "neighbours": {"N": {"count": 3, "shortest_Å": 2.05, "mean_Å": 2.14}, "O": {"count": 1, "shortest_Å": 2.2, "mean_Å": 2.2}, "Ta": {"count": 8, "shortest_Å": 2.59, "mean_Å": 2.95}}, "charge_e": 0.01, "volume_Å³": 16.0, "moment_μB": 0.0}, "at_the_start": {"neighbours": {"N": {"count": 3, "shortest_Å": 1.98, "mean_Å": 2.15}, "O": {"count": 1, "shortest_Å": 2.44, "mean_Å": 2.44}, "Ta": {"count": 7, "shortest_Å": 2.61, "mean_Å": 2.95}}, "charge_e": 0.07, "volume_Å³": 17.5, "moment_μB": 0.0, "atoms_near": "N -1.86 -0.67 0.06; N 1.99 -0.04 0.55; N 0.04 0.70 2.30; O 0.34 -2.38 0.36; Ta -1.97 0.35 -1.68; Ta -0.88 -2.29 -1.35; O 1.68 1.45 -1.72; Ta 0.87 -0.22 -2.84; Ta 2.21 1.96 0.36; Ta 2.29 -1.88 -0.32; Ta 0.00 2.61 -1.76; Ta 1.75 -0.45 2.58"}, "at_the_top": {"neighbours": {"N": {"count": 2, "shortest_Å": 2.16, "mean_Å": 2.18}, "O": {"count": 1, "shortest_Å": 2.49, "mean_Å": 2.49}, "Ta": {"count": 6, "shortest_Å": 2.55, "mean_Å": 2.97}}, "charge_e": 0.12, "volume_Å³": 17.0, "moment_μB": 0.9, "cell's_moment_μB": 0.9, "moment's_size_in_each_method_μB": {"r²SCAN": 0.9, "PBEsol": 0.1, "RPBE": 0.6}}, "moving_most_across_the_top": "the guest", "at_the_end": {"neighbours": {"N": {"count": 3, "shortest_Å": 2.05, "mean_Å": 2.13}, "O": {"count": 1, "shortest_Å": 2.33, "mean_Å": 2.33}, "Ta": {"count": 7, "shortest_Å": 2.54, "mean_Å": 2.96}}, "charge_e": 0.15, "volume_Å³": 16.2, "moment_μB": 0.0}, "jump_Å": 2.34, "neighbours_left_behind": 7, "other_atoms_that_moved_over_1_Å": [], "band": [[0.0, 0.0], [0.3, 0.09], [0.9, 0.19], [1.2, 0.39], [1.6, 0.82], [2.0, 0.59], [2.3, 0.55]], "moved_with_spin": false, "rise_in_the_cell's_pressure_from_start_to_top_GPa": 0.02, "estimated_change_at_a_relaxed_volume_eV": {"barrier": 0.0}}, "notes_on_the_results": {"doubts": ["The single points' electronic states put r²SCAN's barrier about 0.1 eV lower than those in which the atoms were moved."]}}, {"hop": 4, "cell": 3, "between_sites_of": "Ta", "doubts": ["At the start, the guest lies over 1 Å from its place in the hop of the host's own atom."], "barrier_eV": {"r²SCAN": 1.7, "PBEsol": 1.6, "RPBE": 1.7}, "end_over_start_eV": {"r²SCAN": 1.56, "PBEsol": 1.3, "RPBE": 1.54}, "binding_to_the_vacancy_eV": {"r²SCAN": -0.16, "PBEsol": -0.13, "RPBE": -0.18}, "activation_over_the_host's_own_atom_eV": {"r²SCAN": 0.44, "PBEsol": 0.39, "RPBE": 0.39}, "barrier_of_the_host's_own_atom_eV": {"r²SCAN": 1.41, "PBEsol": 1.34, "RPBE": 1.49}, "vacancy's_formation_energy_with_no_guest_eV": {"r²SCAN": -0.07, "PBEsol": 0.82, "RPBE": -0.15}, "log10_of_the_hop's_rate_per_s": {"100 °C": {"r²SCAN": -10.0, "PBEsol": -8.8, "RPBE": -10.1, "spread": 1.3}, "400 °C": {"r²SCAN": 0.4, "PBEsol": 1.1, "RPBE": 0.4, "spread": 0.7}}, "in_r²SCAN": {"with_no_vacancy": {"distance_from_the_site_Å": 0.4, "neighbours": {"N": {"count": 3, "shortest_Å": 2.05, "mean_Å": 2.09}, "Ta": {"count": 8, "shortest_Å": 2.65, "mean_Å": 2.8}}, "charge_e": -0.26, "volume_Å³": 15.8, "moment_μB": 0.0}, "at_the_start": {"neighbours": {"N": {"count": 2, "shortest_Å": 2.07, "mean_Å": 2.1}, "Ta": {"count": 7, "shortest_Å": 2.6, "mean_Å": 2.79}}, "charge_e": -0.4, "volume_Å³": 17.8, "moment_μB": 0.0, "atoms_near": "N 0.31 2.02 -0.33; N 2.10 0.03 0.26; Ta -1.76 -1.34 -1.38; Ta 1.91 1.08 -1.51; Ta -0.60 2.10 1.55; Ta -1.39 1.71 -1.53; Ta -1.33 -0.63 2.41; Ta 1.78 0.35 2.21; N 0.12 0.94 -2.87; N 0.25 -2.07 -2.21; N -2.74 -1.34 0.63; Ta -3.12 0.65 0.50; O -2.25 2.48 0.26; O 1.36 2.27 2.09; O -0.82 -2.60 2.07; O 1.41 -3.10 0.50; N 0.52 -0.68 3.48"}, "at_the_top": {"neighbours": {"N": {"count": 4, "shortest_Å": 2.06, "mean_Å": 2.25}, "O": {"count": 1, "shortest_Å": 2.2, "mean_Å": 2.2}, "Ta": {"count": 8, "shortest_Å": 2.68, "mean_Å": 2.96}}, "charge_e": 0.32, "volume_Å³": 15.4, "moment_μB": 0.0}, "moving_most_across_the_top": "the guest", "at_the_end": {"neighbours": {"N": {"count": 3, "shortest_Å": 2.18, "mean_Å": 2.19}, "O": {"count": 1, "shortest_Å": 2.06, "mean_Å": 2.06}, "Ta": {"count": 9, "shortest_Å": 2.59, "mean_Å": 3.04}}, "charge_e": 0.25, "volume_Å³": 14.8, "moment_μB": 0.0, "cell's_moment_μB": 0.4}, "jump_Å": 3.38, "neighbours_left_behind": 8, "other_atoms_that_moved_over_1_Å": [], "band": [[0.0, 0.0], [0.3, 0.39], [1.1, 0.41], [1.4, 0.2], [1.6, 0.85], [2.1, 1.23], [2.7, 1.71], [3.1, 1.45], [3.3, 1.54], [3.4, 1.58], [3.4, 1.58]], "band's_warnings": ["neb_end_point"], "moved_with_spin": false, "rise_in_the_cell's_pressure_from_start_to_top_GPa": 0.02, "estimated_change_at_a_relaxed_volume_eV": {"barrier": 0.0}}}], "run_times": ["r²SCAN relaxations and elastic bands in our DFT code, for a hop into a vacancy, 8 runs (111 atoms): 40 to 188 s each on one H200.", "searches for lower electronic states, and single points in r²SCAN, PBEsol and RPBE, in our DFT code, 14 runs (111 to 112 atoms): 44 to 185 s each on one H200.", "a search for paths on the learned potential PET-MAD-S 1.6, 4 runs (111 atoms): 359 to 941 s each on 4 vCPUs (AMD EPYC, Intel Xeon).", "r²SCAN relaxations in our DFT code, of a guest on the host's site, 4 runs (112 atoms): 181 to 414 s each on 8 vCPUs (AMD EPYC).", "r²SCAN relaxation of an element's crystal in our DFT code, 2 runs (1 to 2 atoms): 19 to 23 s each on 8 vCPUs (AMD EPYC).", "PBEsol relaxation of an element's crystal in our DFT code, 2 runs (1 to 2 atoms): 14 to 19 s each on 8 vCPUs (AMD EPYC).", "RPBE relaxation of an element's crystal in our DFT code, 2 runs (1 to 2 atoms): 14 to 15 s each on 8 vCPUs (AMD EPYC).", "searches for lower electronic states, and single points in r²SCAN, PBEsol and RPBE, in our DFT code (112 atoms): 52 s on one H100."]}